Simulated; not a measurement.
{"title": "Infrared bands of the groups that end hydroxylated α-Al₂O₃(1-102), with 4.1 terminal OH and 4.1 bridging OH per nm²", "sort": "a face's ending", "surface": "hydroxylated α-Al₂O₃(1-102), with 4.1 terminal OH and 4.1 bridging OH per nm²", "series": [{"series": "faces that are ended with OH", "what_changes": "the surface", "here": "hydroxylated α-Al₂O₃(1-102), with 4.1 terminal OH and 4.1 bridging OH per nm²"}], "method": {"structures": "The slab was cut from the bulk crystal, with 3 layers of five planes, of which the lowest is held. Water was split on it, at places that were sought with the learned potential PET-MAD and ranked in r²SCAN+rVV10. Its back has the same ending, which is held too. r²SCAN+rVV10 in our DFT code relaxed the slab. The periodic cell is 10.80 by 11.29 Å at 87°, with about 10 Å of vacuum along z. For this record each method relaxed all but the 65 held atoms again, in that same cell, by our quasi-Newton optimiser on VASP's forces, to 0.015 eV/Å unless a doubt says otherwise.", "dft": "Plane-wave PAW DFT in VASP 6.6.1, with a cutoff of 520 eV, the Γ point alone, Gaussian smearing of 0.01 eV, a dipole correction, and no spin unless a note says so. A value is r²SCAN+rVV10's unless it names another method.", "vibrations": "Each method's force constants are from central differences of its forces, at ±0.03 Å, or ±0.015 Å for an H on C, N, O, F or another H. Only the atoms whose positions are listed move: the top's ending groups, and usually the atoms that hold them. The others are held in place, and atoms that a translation of the slab relates share their constants.", "bands": "A band gathers nearby modes with one assignment, and gives their summed intensity and their mean wavenumber, weighted by the intensities of r²SCAN+rVV10's modes. Another method's modes, and those with every moving H replaced by D, are matched by overlap, and left out where that is poor. Modes under 300 cm⁻¹ aren't given, nor the slab's own, nor most that are dark because like groups move out of phase. A band's coupling is the kinetic energy that the held neighbours would have as free masses, as a share of its own. It's stated from 4%, where the band is less sure, and the band is left out from 8%, or from 30% for a ligand's own motion. Some that are given still lie among the slab's own phonons, and would mix with them.", "assignments": "Our code makes the assignments, by each bond's share of the potential energy and the bends' kinetic energies. Shares are rough for bends, and for bonds in a ring or a bridge, so a name with a share under half is unsure too. “On” lists a group's bonded neighbours, and a dash says nothing of a bond's order. Symmetric and antisymmetric compare a bridge's bonds to like atoms, and otherwise the like bonds of the atom that is named first. A skeletal bend changes the directions of the named atom's bonds to heavy atoms. Its share is scaled down above 1100 cm⁻¹, where such motion is mostly recoil. A group is called hydrogen-bonded if its H points towards a C, N, O or F within 2.2 Å, and weakly so within 2.6 Å. Those limits are 2.3 and 2.9 Å for a heavier chalcogen or halogen, and 1.8 and 2.05 Å for a hydride. A force constant is the Cartesian one between the bond's two atoms, along the bond, and not a valence one.", "intensities": "An intensity is the usual double-harmonic one, per mole of cells, for only the named directions of the field. The normal one is from the slope of the whole cell's dipole, so it includes the slab's screening, and is that for a field in the vacuum. The in-plane one sums both directions, from PBEsol's Born charges by perturbation theory, with no dipole correction. These are rough on so few k-points, and what their sum misses zero by is taken off the slab's own heavy atoms. ", "anharmonicity": "“With anharmonicity” is an estimate for stretches of H, which takes each bond as a Morse oscillator whose exponent is from DFT's forces at ±0.06 Å, with one exponent for all of a carbon's H. It's rough for hydrogen-bonded groups."}, "known_errors": ["Against 27 measured bands of groups on oxides and nitrides, mostly as powders or films, r²SCAN+rVV10's wavenumbers (with anharmonicity for stretches of H, and otherwise harmonic) are a median 1.5% off, or 27 cm⁻¹, with 11 too high. 25 are within 6%, and the worst is 9% off. Of 24 differences of 20 cm⁻¹ or more between like bands, 19 have the right sign, and their median error is 60%. 2 more measured bands couldn't be matched with a calculated one. 1 hadn't finished, and couldn't turn the verdict. That missed our marks, which were a median of 2.5%, nine in ten within 6%, four signs in five, and differences to 50%.", "Intensities weren't checked on surfaces. In 21 measured bands of 8 small gases, r²SCAN+rVV10's are a median 18% off, and lie between 0.7 and 1.6 times the measured ones, which are themselves unsure by 10 to 20%.", "On 10 structures, letting one more shell of atoms move moved the bands above 1200 cm⁻¹ by a median of under 0.1% (at most 0.9%), and moved or split the lower ones by a median 0.7% (at most 7.4%). The former's intensities of over 10 km/mol changed by a median of under 1% (at most 87%).", "On 10 structures, a cutoff of 800 eV with finer grids (or on a metal a finer k-mesh and semicore shells) moved the bands above 1200 cm⁻¹ by a median 0.4% (at most 0.9%), and moved or split the lower ones by a median 0.2% (at most 2.1%). The former's intensities of over 10 km/mol changed by a median 3% (at most 25%).", "Wavenumbers are unscaled, and are for this one structure at rest, with its periodic images moving in phase. Overtones, Fermi resonances, line widths, temperature, other conformers and sites, and coupling to groups that are held are all left out."], "on_this_surface": {"moving_atoms": "Al₅H₁₀O₁₀", "modes_given": "30 of 75", "bands": [{"assignment": "O–H stretch of OH on Al", "at": "O171 O172 O173 O174 O175", "modes": 5, "harmonic_per_cm": {"r²SCAN+rVV10": 3855, "rev-vdW-DF2": 3730, "PBEsol": 3755}, "with_anharmonicity_per_cm": 3670, "harmonic_with_D_per_cm": 2807, "normal_intensity_km_per_mol": {"r²SCAN+rVV10": 80, "rev-vdW-DF2": 76, "PBEsol": 80}, "in_plane_intensity_km_per_mol": {"PBEsol": 34}, "bond_Å": {"r²SCAN+rVV10": 0.958, "rev-vdW-DF2": 0.969, "PBEsol": 0.969}, "force_constant_eV_per_Å2": 51.0}, {"assignment": "O–H stretch of hydrogen-bonded OH on three Al", "at": "O161 O162 O163 O164 O165", "modes": 5, "harmonic_per_cm": {"r²SCAN+rVV10": 2858, "rev-vdW-DF2": 2675, "PBEsol": 2370}, "range_per_cm": [2855, 2866], "with_anharmonicity_per_cm": 2520, "harmonic_with_D_per_cm": 2090, "normal_intensity_km_per_mol": {"r²SCAN+rVV10": 750, "rev-vdW-DF2": 770, "PBEsol": 920}, "in_plane_intensity_km_per_mol": {"PBEsol": 9600}, "bond_Å": {"r²SCAN+rVV10": 1.013, "rev-vdW-DF2": 1.03, "PBEsol": 1.054}, "force_constant_eV_per_Å2": 28.9, "hydrogen_bond": "1.65 Å from H to O"}, {"assignment": "bend of OH on three Al", "at": "O161 O162 O163 O164 O165", "modes": 5, "harmonic_per_cm": {"r²SCAN+rVV10": 1239, "rev-vdW-DF2": 1239, "PBEsol": 1281}, "range_per_cm": [1239, 1265], "harmonic_with_D_per_cm": 912, "normal_intensity_km_per_mol": {"r²SCAN+rVV10": 3.0, "rev-vdW-DF2": 4.7, "PBEsol": 17}, "in_plane_intensity_km_per_mol": {"PBEsol": 2500}}, {"assignment": "bend of OH on three Al", "at": "O161 O162 O163 O164 O165", "modes": 5, "harmonic_per_cm": {"r²SCAN+rVV10": 1109, "rev-vdW-DF2": 1087, "PBEsol": 1152}, "harmonic_with_D_per_cm": 804, "normal_intensity_km_per_mol": {"r²SCAN+rVV10": 57, "rev-vdW-DF2": 46, "PBEsol": 42}, "in_plane_intensity_km_per_mol": {"PBEsol": 420}}, {"assignment": "bend of OH on Al", "at": "O171 O172 O173 O174 O175", "modes": 5, "harmonic_per_cm": {"r²SCAN+rVV10": 758, "rev-vdW-DF2": 744, "PBEsol": 747}, "harmonic_with_D_per_cm": 587, "normal_intensity_km_per_mol": {"r²SCAN+rVV10": 88, "rev-vdW-DF2": 82, "PBEsol": 77}, "in_plane_intensity_km_per_mol": {"PBEsol": 760}}, {"assignment": "Al–O stretch of OH on Al", "at": "O171 O172 O173 O174 O175", "modes": 5, "harmonic_per_cm": {"r²SCAN+rVV10": 686, "rev-vdW-DF2": 656, "PBEsol": 646}, "range_per_cm": [673, 686], "harmonic_with_D_per_cm": 679, "normal_intensity_km_per_mol": {"r²SCAN+rVV10": 180, "rev-vdW-DF2": 160, "PBEsol": 130}, "in_plane_intensity_km_per_mol": {"PBEsol": 720}, "bond_Å": {"r²SCAN+rVV10": 1.789, "rev-vdW-DF2": 1.806, "PBEsol": 1.811}, "force_constant_eV_per_Å2": 13.5}], "strongest_left_out_for_their_coupling": ["skeletal bend at Al on six O", "torsion of OH on Al", "antisymmetric Al–O stretch of OH on three Al", "symmetric Al–O stretch of OH on three Al"], "agreement": "rev-vdW-DF2's wavenumbers lie a mean 3.0% below r²SCAN+rVV10's, and it agrees on the order of 2 of 2 pairs of bands 20 to 200 cm⁻¹ apart. PBEsol's wavenumbers lie a mean 3.3% below r²SCAN+rVV10's, and it agrees on the order of 2 of 2 pairs of bands 20 to 200 cm⁻¹ apart.", "positions_Å": "Al151 6.46 2.04 15.73; Al152 -1.91 6.55 15.73; Al153 2.28 4.30 15.73; Al154 -10.28 11.06 15.73; Al155 -6.09 8.81 15.73; O161 -4.20 8.80 15.95; O162 8.35 2.04 15.96; O163 4.17 4.30 15.96; O164 -0.02 6.55 15.95; O165 -8.39 11.06 15.95; H166 -3.81 8.15 16.62; H167 4.56 3.64 16.62; H168 -7.99 10.40 16.62; H169 0.37 5.89 16.62; H170 8.74 1.39 16.62; O171 -2.61 7.20 17.24; O172 -10.98 11.71 17.24; O173 5.76 2.69 17.24; O174 1.57 4.95 17.24; O175 -6.79 9.46 17.24; H176 -2.74 6.61 17.98; H177 -11.11 11.12 17.98; H178 5.63 2.10 17.98; H179 1.44 4.35 17.98; H180 -6.93 8.86 17.98"}, "run_times": ["r²SCAN+rVV10 relaxation in VASP, after a rough warm-up in PBEsol (180 atoms): 2,317 s on 32 vCPUs (AMD EPYC).", "r²SCAN+rVV10 force constants and dipole derivatives by finite differences in VASP, after a rough warm-up in PBEsol, 2 runs (180 atoms): 4,266 to 4,604 s each on 32 vCPUs (AMD EPYC).", "rev-vdW-DF2 relaxation in VASP, after a rough warm-up in PBEsol (180 atoms): 1,956 s on 16 vCPUs (AMD EPYC).", "rev-vdW-DF2 force constants and dipole derivatives by finite differences in VASP, after a rough warm-up in PBEsol, 2 runs (180 atoms): 2,038 to 3,788 s each on 16 vCPUs (AMD EPYC).", "PBEsol relaxation in VASP, after a rough warm-up in PBEsol (180 atoms): 1,473 s on 16 vCPUs (AMD EPYC).", "PBEsol force constants and dipole derivatives by finite differences in VASP, after a rough warm-up in PBEsol, 2 runs (180 atoms): 1,878 to 2,054 s each on 16 vCPUs (AMD EPYC, Intel Xeon).", "PBEsol Born charges by perturbation theory in VASP, after a rough warm-up in PBEsol (180 atoms): 5,545 s on 16 vCPUs (AMD EPYC)."]}